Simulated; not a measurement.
{"formula": "C16H15BrN2S2", "space_group": "P-1", "property": "orbital make-up of the electronic states", "method": {"name": "r²SCAN+rVV10, with Löwdin's projections of the states", "program": "our DFT code", "known_error": "In our tests on 61 crystals, our DFT code and VASP agreed within 0.05 eV on a centre and 1 point on a share nine times in ten, but another choice of orbitals often changes a share by 10 to 60% of itself, and typically moves a centre by 0.1 eV, or by 0.3 for an early metal's d and 0.7 for a metal's p."}, "notes": ["Our DFT code projects the states on free atoms' orbitals, made orthogonal by Löwdin's method, and our own script averages over energy, so counts and shares are approximate.", "A shell's centre is the mean energy of the middle 80% of its filled states, over all its element's atoms, and its marks are the means around their 10% and 90% points. Its count includes its share of the bonds, so a formally empty shell has one too.", "Energies are from the valence-band top, and states are counted down to −12 eV. A shell may have gaps between its marks, so its centre is a mean and needn't be a level. Weight in a distant band can pull a mark far out, and the centre too.", "The shares of the highest filled and the lowest empty state are means over any states that are degenerate with them. Those within 0.3 eV can differ, since a flatter band nearby can outweigh that state.", "The rest of the states lies in shells that aren't named, such as most elements' outer s, or in no orbital, as between the atoms.", "These states are calculated without spin–orbit coupling, which would split Br 4p.", "The remaining notes are on the crystal's structure and ground state.", "In a crystal of molecules, the gap in r²SCAN+rVV10 was typically 35 to 45% narrower than by G₀W₀ in our tests."], "caution": "Some of these results are doubtful; see the notes after them.", "values": {"filled_shells": {"C 2p": {"electrons_per_atom": 2.8, "centre_eV": -5.52, "lower_mark_eV": -9.8, "upper_mark_eV": -1.9}, "H 1s": {"electrons_per_atom": 0.7, "centre_eV": -5.95, "lower_mark_eV": -10.3, "upper_mark_eV": -3.2}, "N 2p": {"electrons_per_atom": 3.3, "centre_eV": -5.38, "lower_mark_eV": -10.5, "upper_mark_eV": -1.6}, "S 3p": {"electrons_per_atom": 3.8, "centre_eV": -3.73, "lower_mark_eV": -7.4, "upper_mark_eV": -0.5}, "Br 4p": {"electrons_per_atom": 4.9, "centre_eV": -3.65, "lower_mark_eV": -6.8, "upper_mark_eV": -1.9}}, "shares_within_0.3_eV_of_the_valence_band_top_percent": {"C 2p": 61, "S 3p": 25, "Br 4p": 6, "N 2p": 4, "H 1s": 2, "the rest": 1}, "shares_within_0.3_eV_of_the_conduction_band_bottom_percent": {"C 2p": 81, "S 3p": 5, "N 2p": 4, "H 1s": 2, "Br 4p": 1, "the rest": 7}, "shares_of_the_highest_filled_state_percent": {"C 2p": 56, "S 3p": 24, "Br 4p": 10, "N 2p": 7, "H 1s": 1, "the rest": 1}, "shares_of_the_lowest_empty_state_percent": {"C 2p": 81, "S 3p": 5, "H 1s": 3, "N 2p": 2, "Br 4p": 1, "the rest": 8}}, "structure": {"cell": {"a": 7.264, "b": 7.456, "c": 14.111, "alpha": 93.76, "beta": 97.33, "gamma": 102.34}, "sites": [["C", "2i", 0.014, 0.3632, 0.1411], ["C", "2i", 0.0249, 0.2318, 0.9783], ["C", "2i", 0.0509, 0.4337, 0.2446], ["C", "2i", 0.0619, 0.9824, 0.3036], ["C", "2i", 0.0994, 0.0699, 0.3956], ["C", "2i", 0.1366, 0.6064, 0.7139], ["C", "2i", 0.1602, 0.6768, 0.9127], ["C", "2i", 0.1602, 0.8828, 0.1517], ["C", "2i", 0.209, 0.9741, 0.249], ["C", "2i", 0.2739, 0.8266, 0.0887], ["C", "2i", 0.2894, 0.5395, 0.7775], ["C", "2i", 0.2866, 0.151, 0.4379], ["C", "2i", 0.3354, 0.6417, 0.8785], ["C", "2i", 0.3948, 0.0604, 0.2909], ["C", "2i", 0.434, 0.1471, 0.3837], ["C", "2i", 0.4278, 0.6736, 0.4136], ["H", "2i", 0.0182, 0.924, 0.565], ["H", "2i", 0.0838, 0.0797, 0.7275], ["H", "2i", 0.1153, 0.5385, 0.6411], ["H", "2i", 0.1112, 0.5827, 0.2531], ["H", "2i", 0.1546, 0.3678, 0.2834], ["H", "2i", 0.1806, 0.7553, 0.7095], ["H", "2i", 0.2391, 0.3921, 0.7831], ["H", "2i", 0.3577, 0.7879, 0.4226], ["H", "2i", 0.3708, 0.561, 0.4548], ["H", "2i", 0.4025, 0.5599, 0.9281], ["H", "2i", 0.4204, 0.5568, 0.7452], ["H", "2i", 0.4045, 0.6243, 0.3378], ["H", "2i", 0.439, 0.7725, 0.8799], ["H", "2i", 0.4197, 0.7894, 0.5868], ["H", "2i", 0.5125, 0.0603, 0.2511], ["N", "2i", 0.0277, 0.1568, 0.892], ["N", "2i", 0.1536, 0.7531, 0.0049], ["S", "2i", 0.1919, 0.3134, 0.0784], ["S", "2i", 0.3183, 0.2497, 0.5569], ["Br", "2i", 0.4647, 0.1674, 0.8969]], "relaxed_in": "r²SCAN+rVV10", "starting_structure": "a measured one from the Crystallography Open Database"}, "ground_state": {"method": "r²SCAN+rVV10", "program": "our DFT code", "energy_above_hull_meV_per_atom": 220, "magnetic_order": "none"}, "notes_on_the_results": {"notes": ["What a shell has below the lowest energy that is counted, as in the 2s bands of N, O and F, is left out, so its count can be short. That limit may run through a band here, so the marks and centres of H 1s and N 2p may depend on it."]}, "run_times": {"this_property": ["Our DFT code, r²SCAN+rVV10 single point with density of states (72 atoms, 48 k-points, 256-point k-mesh for the density of states): 8.1 min on 16 vCPUs (Intel Xeon)."]}}